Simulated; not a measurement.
{"formula": "Ba2NiPtO6", "space_group": "P-3m1", "property": "dielectric response", "method": {"name": "r²SCAN+U (U = 2.4 eV on Ni) perturbation theory, at 0 K", "program": "dft", "known_error": "In our tests against measurements, in r²SCAN without a U, electronic permittivities over 5, in transition metals' compounds, were typically 16% too high (12 crystals), and static ones from 20 to 40 were 16% off (20, mostly measured at room temperature)."}, "notes": ["In our tests on crystals that have gaps under 1.5 eV and no Pb or Bi, the electronic permittivity was up to 40% off.", "The indices and the reflectance, at normal incidence, hold well below the gap and above the vibrations, and the polarisability is by Clausius and Mossotti's relation. A single permittivity is a mean over directions, and the single index and the reflectance follow from the mean electronic permittivity. The principal indices are listed lowest first, and the birefringence is their spread.", "Tensors have x along a and y in the plane of a and b, and a Born tensor is that of the atom at its site's listed position, with a row for each direction of the field.", "The listed frequencies are harmonic, at Γ and transverse, with each degenerate set given once. Stability away from Γ wasn't calculated.", "The values leave out spin–orbit coupling.", "The remaining notes are on the crystal's structure and ground state.", "In a compound of low-spin Fe, Co or Ni without moments, the gap in r²SCAN+U can be too wide as well as too narrow.", "With spin–orbit coupling a gap in r²SCAN+U is usually too narrow, so it needn't be nearer the real one than the gap without."], "values": {"static_permittivity": 32.6, "electronic_permittivity": 5.26, "ionic_permittivity": 27.4, "refractive_index": 2.29, "principal_refractive_indices": [2.071, 2.071, 2.684], "birefringence": 0.613, "reflectance_below_the_gap": 0.154, "electronic_polarisability_Å3_per_formula_unit": 20.0, "static_permittivity_tensor": [[12.2, 0, 0], [0, 12.2, 0], [0, 0, 73.4]], "electronic_permittivity_tensor": [[4.29, 0, 0], [0, 4.29, 0], [0, 0, 7.2]], "born_charges_e": [{"site": "Ba", "mean": 2.99, "tensor": [[3.25, 0, 0], [0, 3.25, 0], [0, 0, 2.46]]}, {"site": "Ni", "mean": 2.08, "tensor": [[1.35, 0, 0], [0, 1.35, 0], [0, 0, 3.55]]}, {"site": "Pt", "mean": 2.89, "tensor": [[1.46, 0, 0], [0, 1.46, 0], [0, 0, 5.75]]}, {"site": "O", "mean": -1.83, "tensor": [[-1.78, 0.39, -0.08], [0.39, -1.33, 0.05], [-0.22, 0.13, -2.37]]}], "infrared_active_frequencies_cm-1": [30, 114, 222, 396, 420, 440, 502, 571, 614], "permittivity_that_each_adds": [20.8, 4.16, 0.53, 0.53, 0.07, 0.0, 0.78, 0.55, 0.0], "other_optical_frequencies_cm-1": [68, 112, 160, 326, 331, 438, 497, 553, 635], "highest_polar_longitudinal_frequency_cm-1": 628}, "structure": {"cell": {"a": 5.672, "c": 5.134}, "sites": [["Ba", "2d", "1/3", "2/3", 0.2148], ["Ni", "1a", 0, 0, 0], ["Pt", "1b", 0, 0, 0.5], ["O", "6i", 0.1495, 0.8505, 0.7703]], "relaxed_in": "r²SCAN+U (U = 2.4 eV on Ni)", "starting_structure": "a calculated one from the Alexandria database"}, "ground_state": {"method": "r²SCAN+U", "program": "dft", "energy_above_hull_meV_per_atom": 14, "magnetic_order": "none"}, "notes_on_the_results": {"notes": ["The least direct gap is only 1.40 eV in r²SCAN+U, whose gaps are usually too narrow, so the electronic permittivity and the figures that grow with it may be too large. In our tests r²SCAN's ε∞ was 7% above measurement in GaAs, but 29% in Cu₂O, whose band edge has d states.", "Of the 27.4 that the ions add to the mean permittivity, 20.8 comes from the vibration at 30 cm⁻¹ (kinetic energy 56% Ba, 24% Pt and 13% O) and 4.16 from that at 114 cm⁻¹ (54% Ba and 34% Pt). The polar vibrations' mean frequency, weighted by what each adds and taken over inverse squares, is 35 cm⁻¹.", "The lowest optical vibration's kinetic energy is 56% Ba, 24% Pt and 13% O, and the highest one's 100% O.", "The structure's symmetry forbids piezoelectricity."]}, "run_times": {"this_property": ["r²SCAN+U DFPT Γ-point phonons, permittivity and Born charges with their ground state (10 atoms, 180 k-points, further k-points of its own for the field's response): 61 s on 16 vCPUs (Intel Xeon).", "r²SCAN+U DFPT Γ-point phonons with their ground state (10 atoms, 750 k-points): 80 s on 16 vCPUs (Intel Xeon).", "Together these used 38 vCPU-minutes."]}}